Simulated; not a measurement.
{"formula": "Rb2Co(SeO4)2·6H2O", "space_group": "P2_1/c", "property": "refractive index and optical absorption", "method": {"name": "r²SCAN+U by independent particles, moved to HSE06's gap, without excitons, local fields, phonons or spin–orbit coupling", "program": "dft", "known_error": "We have no test on magnets, and in our tests on 54 other crystals with direct gaps over 1.2 eV, it missed the refractive index measured below the gap by 3% on average."}, "notes": ["In a magnet one shift for all transitions is crude, and those within an ion's own shell, which colour many such crystals, are missing.", "The onsets share the error of HSE06's gap. In our tests on 44 magnetic insulators of 3d metals, HSE06 missed the measured gap, mostly an edge of absorption, by 0.7 eV on average, and was usually too wide.", "The remaining notes are on the crystal's structure and ground state.", "In our tests on oxides, the gap in r²SCAN with a U missed measured ones by 0.5 eV on average, and was about as often too wide as too narrow.", "r²SCAN+U can choose the wrong magnetic order, or give one to a crystal that really has none."], "caution": "The crystal's structure or ground state is in some doubt; see the notes after the results.", "structure": {"cell": {"a": 6.372, "b": 12.54, "c": 9.337, "beta": 104.7}, "sites": [["Rb", "4e", 0.3377, 0.1583, 0.6345], ["Co", "2a", 0, 0, 0], ["H", "4e", 0.0105, 0.6852, 0.6472], ["H", "4e", 0.0765, 0.5952, 0.7673], ["H", "4e", 0.092, 0.1239, 0.2447], ["H", "4e", 0.3133, 0.0862, 0.2128], ["H", "4e", 0.3287, 0.6391, 0.5264], ["H", "4e", 0.333, 0.5593, 0.3981], ["Se", "4e", 0.2733, 0.636, 0.0935], ["O", "4e", 0.0195, 0.1108, 0.8311], ["O", "4e", 0.0414, 0.6787, 0.122], ["O", "4e", 0.1644, 0.1095, 0.1659], ["O", "4e", 0.2308, 0.5656, 0.9406], ["O", "4e", 0.2913, 0.5658, 0.4921], ["O", "4e", 0.4017, 0.5599, 0.2326], ["O", "4e", 0.4304, 0.739, 0.0845]], "relaxed_in": "r²SCAN+U (U = 2.3 eV on Co)", "starting_structure": "a measured one from the Crystallography Open Database"}, "values": {"refractive_index_at_long_wavelengths": 1.56, "electronic_permittivity": 2.44, "refractive_index_at_589_nm": 1.58, "refractive_index_at_589_nm_by_polarisation": {"nearly perpendicular to the bc plane": 1.57, "along b": 1.58, "at 4° from c": 1.58}, "birefringence_at_long_wavelengths": 0.012, "birefringence_at_589_nm": 0.013, "abbe_number": 57, "onset_of_direct_absorption_at_1_per_μm_eV": 6.09, "onset_above_band_gap_eV": 1.44, "onset_of_direct_absorption_at_10_per_μm_eV": 6.96, "direct_absorption_at_589_nm_per_μm": 0, "efficiency_of_an_ideal_solar_cell_0.5_μm_thick_by_direct_absorption_percent": 0.0}, "measured": ["Measured: size of the birefringence 0.017 (monoclinic Tutton's salt, single crystal, at 589 nm)."], "ground_state": {"method": "r²SCAN+U", "program": "dft", "energy_above_hull_meV_per_atom": 0, "magnetic_order": "ferromagnetic", "kind_of_order_is_decided_in_this_method": false}, "notes_on_the_results": {"notes": ["Every transition is moved up by 0.90 eV, which makes the least direct gap 4.67 eV, as in HSE06. The band gap in HSE06 is 4.64 eV, and without a phonon or the flip of a spin nothing is absorbed between the two.", "The transition across r²SCAN+U's least direct gap, at Γ, is forbidden or nearly so: its Kane energy 2|p|²/m is under 0.01 eV. The first transition at that point whose mean Kane energy is 1 eV or more lies 2.06 eV higher.", "Direct absorption that is under 1 per μm, but can still matter in a thick piece, begins at the least direct gap of 4.67 eV.", "Some polarisation reaches 1 per μm at 5.90 eV, and at 6.13 eV all of them do, a spread of 0.23 eV. The first polarisation lies at 5° from c and the last at 33° from a, 48° apart. In between, the strongest absorption falls back to 0.94 per μm, at 6.01 eV.", "Up to 12 eV, the mean ε₂, smoothed by 0.1 eV, has peaks of 2.0 at 8.0 eV, 2.3 at 9.6 eV and 2.3 at 10.9 eV.", "The remaining notes are on the crystal's structure and ground state.", "The magnetic order is undecided, since the lowest states are too close to rank with confidence."]}, "run_times": {"this_property": ["HSE06 single point with band energies (62 atoms, 12 k-points, bands at 6 k-points, spin-polarised): 1.9 min on 32 vCPUs (AMD EPYC).", "r²SCAN+U single point with independent-particle optics (62 atoms, 63 k-points, 340 bands, k·p interpolation between the k-points, spin-polarised): 4.8 min on 16 vCPUs (Intel Xeon).", "r²SCAN+U single point with independent-particle optics (62 atoms, 63 k-points, 1 k-point for the optics, 109 empty bands, spin-polarised): 4.2 min on 16 vCPUs (AMD EPYC).", "Together these used 3.4 vCPU-hours."]}}